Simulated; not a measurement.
{"formula": "Sc3O2S2", "space_group": "C2/m", "property": "orbital make-up of the electronic states", "method": {"name": "r²SCAN, with Löwdin's projections of the states", "program": "our DFT code", "known_error": "In our tests on 61 crystals, our DFT code and VASP agreed within 0.05 eV on a centre and 1 point on a share nine times in ten, but another choice of orbitals often changes a share by 10 to 60% of itself, and typically moves a centre by 0.1 eV, or by 0.3 for an early metal's d and 0.7 for a metal's p."}, "notes": ["Our DFT code projects the states on free atoms' orbitals, made orthogonal by Löwdin's method, and our own script averages over energy, so counts and shares are approximate.", "A shell's centre is the mean energy of the middle 80% of its filled states, over all its element's atoms, and its marks are the means around their 10% and 90% points. Its count includes its share of the bonds, so a formally empty shell has one too.", "What a shell has below the lowest energy that is counted, as in the 2s bands of N, O and F, is left out, so its count can be short.", "Energies are from the Fermi level, and states are counted down to −12 eV. A shell may have gaps between its marks, so its centre is a mean and needn't be a level. Weight in a distant band can pull a mark far out, and the centre too.", "Densities of states are of both spins, and are converged to about 5%, except beside narrow peaks and in dips. Those at the Fermi level are averaged over about 0.1 eV, so beside a steep edge they take in its tail.", "The rest of the states lies in shells that aren't named, such as most elements' outer s, or in no orbital, as between the atoms. Most metals' empty p shells aren't projected on, so their neighbours' counts and shares take in part of that weight.", "The d shell of Sc is wide enough to take in part of the neighbours' states, so its weight in the filled states and at the Fermi level can be too high."], "structure": {"cell": {"a": 11.883, "b": 3.492, "c": 5.854, "beta": 113.66}, "sites": [["Sc", "2a", 0, 0, 0], ["Sc", "4i", 0.2366, 0, 0.7127], ["O", "4i", 0.1674, 0, 0.3267], ["S", "4i", 0.3977, 0, 0.1819]], "relaxed_in": "r²SCAN", "starting_structure": "a calculated one from the Alexandria database"}, "values": {"filled_shells": {"Sc 3d": {"electrons_per_atom": 1.4, "centre_eV": -4.92, "lower_mark_eV": -7.0, "upper_mark_eV": -0.2}, "O 2p": {"electrons_per_atom": 5.0, "centre_eV": -6.19, "lower_mark_eV": -7.2, "upper_mark_eV": -4.7}, "S 3p": {"electrons_per_atom": 4.8, "centre_eV": -4.97, "lower_mark_eV": -6.7, "upper_mark_eV": -3.8}}, "states_at_the_fermi_level_per_eV_per_atom": 0.39, "mean_states_per_eV_per_atom_in_ranges_from_the_fermi_level": {"−1.5 to 0 eV": 0.095, "−0.3 to 0 eV": 0.32, "0 to 0.3 eV": 0.47, "0 to 1.5 eV": 0.72}, "shares_at_the_fermi_level_percent": {"Sc 3d": 85, "O 2p": 5, "S 3p": 4, "the rest": 5}, "states_at_the_fermi_level_per_eV_per_atom_of_its_element": {"Sc 3d": 0.78, "O 2p": 0.069, "S 3p": 0.06}}, "ground_state": {"method": "r²SCAN", "program": "our DFT code", "energy_above_hull_meV_per_atom": 64, "magnetic_order": "none"}, "notes_on_the_results": {"notes": ["Within 1.5 eV of the Fermi level the density of states, per eV and atom and averaged over about 0.1 eV, is highest (1.48) at the upper end of that range. Unaveraged, it is under 0.002, as in a gap or a very light band, from about −3.12 to −0.72 eV."]}, "run_times": {"this_property": ["Our DFT code, r²SCAN single point with density of states (7 atoms, 847 k-points, 4,800-point k-mesh for the density of states): 27 s on 16 vCPUs (AMD EPYC)."]}}